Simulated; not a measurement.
{"formula": "V2Rh3Pt3", "space_group": "Pmmm", "property": "Bader charges", "method": {"name": "r²SCAN, with Bader's analysis of the density", "program": "our DFT code", "known_error": "In our tests on over 100 crystals, our DFT code's and VASP's mean charges of an element differed by 0.01 e in the median, and by about 0.3 e at most, in perchlorates, where our DFT code's match a calculation with all the electrons."}, "notes": ["Sites are numbered by element in the order of the structure's list, and are given only where an element's atoms differ by 0.05 e or more.", "A Bader charge is not an oxidation state: in a salt it's usually smaller, and in an alloy it also counts how the atoms share the space.", "Our own script averages the atoms' charges, and gives any maximum of the density on a bond between two like atoms of a non-metal or metalloid to those atoms.", "Electrons between the atoms, as in an electride, count as an atom's unless the density has a maximum there.", "The values leave out spin–orbit coupling.", "The remaining notes are on the crystal's structure and ground state.", "r²SCAN can give a metal moments that are too large, or that the real one lacks, and can choose the wrong order."], "structure": {"cell": {"a": 3.834, "b": 3.875, "c": 7.593}, "sites": [["V", "2q", 0, 0, 0.2451], ["Rh", "1b", 0.5, 0, 0], ["Rh", "1d", 0.5, 0, 0.5], ["Rh", "1e", 0, 0.5, 0], ["Pt", "1g", 0, 0.5, 0.5], ["Pt", "2t", 0.5, 0.5, 0.2477]], "relaxed_in": "r²SCAN", "starting_structure": "a calculated one from the Alexandria database"}, "values": {"mean_charges_e": {"V": 1.35, "Rh": -0.25, "Pt": -0.65}, "charges_of_unlike_sites_e": {"Rh1": -0.3, "Rh2": -0.17, "Rh3": -0.29, "Pt1": -0.6, "Pt2": -0.67}, "mean_basin_volumes_Å3": {"V": 9.1, "Rh": 14.7, "Pt": 16.9}}, "ground_state": {"method": "r²SCAN", "program": "our DFT code", "energy_above_hull_meV_per_atom": 0, "magnetic_order": "ferromagnetic"}, "run_times": {"this_property": ["Our DFT code, r²SCAN single point with Bader charges (8 atoms, 800 k-points, spin-polarised): 43 s on 16 vCPUs (Intel Xeon)."]}}